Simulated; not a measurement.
{"material": "amorphous SiO₂", "defect": "Mn in place of Si", "method": "These results are calculated by density functional theory, in the hybrid HSE06 unless a key names another functional. The film is modelled by 6 periodic cells, with no surface, which were chosen from 12 for a low energy, a wide gap and few dangling bonds. First the learned potential PET-MAD-S 1.6 quenched them from the melt at about 80 K/ps, with springs to keep hot anions from pairing. r²SCAN then aged each by keeping whichever of over 100 local disturbances lowered it, and r²SCAN+rVV10 relaxed it to zero stress. Plain r²SCAN then relaxed its atoms once more. Each site is a random Si atom of a cell. The film only relaxes about the defect, and isn't melted or annealed with it, so an impurity that was there during growth may be bonded otherwise. Our plane-wave PAW DFT code relaxed each charge at fixed volume and spin, first in r²SCAN (500 eV) from distorted starts and from the neighbouring charges' structures, and then in HSE06 (450 eV) from the best of those, at the k-point (¼, ¼, ¼), with Γ too for the band edges. Spin–orbit coupling and zero-point motion are left out. Charged cells have Kumagai and Oba's correction, and vertical levels that of Gake et al., both in our own code, with the film's dielectric constants from perturbation theory in r²SCAN, at Γ in one to three of its cells.", "known_error": "In our tests, mostly on vacancies, H and main-group guests in oxides and nitrides, a site's thermodynamic level in HSE06 moved by 0.05 eV in VASP at the same structures (root mean square), by 0.2 in a cell four times as large, and by 0.2 with 60% more starts, which moved a mean of six sites by 0.1. Most hardly moved, and a few by 1 eV or more. Those starts moved HSE06's vertical levels by 0.4 eV, and formation energies in both HSE06 and r²SCAN by 0.2, apart from two sites in Si₃N₄. Where we compared them, HSE06's gaps of such cells lay from about 1.5 eV under measured ones (SiO₂ and AlN) to about 1 over (Nb₂O₅), so whether a level near an edge is in a real film's gap isn't settled.", "check_against_measurements": "In HSE06, eleven vertical levels in amorphous oxides were 0.9 eV from measured absorption, photoemission and detrapping energies (root mean square), which misses our bar of 0.6, though an absorption also has the attraction that these leave out. The error in a change was 1.2 eV, against 2.1 for predicting none. HSE06's thermodynamic levels in two silicate glasses failed against redox potentials in melts: under 80% of pairs were in order, and changes were worse than predicting none. A melt compensates each charge and these cells don't, and the errors follow the defect's charge, by about 1 eV for each unit.", "warnings": ["Some of these results are doubtful; see the notes after them."], "definitions": "A level is the Fermi level at which two relaxed charges are equal in energy, whatever barrier lies between them. A vertical level keeps the atoms of its first charge, and has no attraction between electron and hole. Each method's edges are its own highest filled and lowest empty levels of the same cell with nothing added. They can be tail states, and they and the film's own traps can lie on the miscoordinated atoms that a fast quench leaves. U is the level at which a charge gains an electron less that at which it loses one. It is given only at sites where every carrier is on or beside the defect, and the spin on the Mn changes in both steps with no bond between anions made or broken, so its mean needn't be the difference of the mean levels. A carrier counts as spread if under about half of it lies in a sphere of 15 atoms' volume. So small a cell can't hold a shallow, hydrogen-like state. A state with no unpaired electron is spin-restricted. Each method has its own state of each charge, which is the lowest that it found, except that one with a spread carrier has to be 0.7 eV lower to count, and one with a carrier trapped elsewhere 0.5 eV. Charges that weren't tried can be lower, as the film itself can trap further carriers. A bond is any contact within 0.45 Å of the covalent radii's sum that no third atom bridges at over 80°. Formation energies have the Fermi level at the method's own valence edge, and exchange atoms with δ-Mn and Si. They leave out what the glass itself gained, where undoing the defect shows a gain. If the Mn held all the change, its formal valence would be the charge plus 4. An atom's spin or share is that in its Voronoi cell.", "charges_tried": ["+1", "0", "−1", "−2"], "site": "4 of 6", "place_angstrom": [7.95, 3.77, 8.85], "bonds_of_the_Si_that_was_there_in_r2scan": "O at 1.60, O at 1.62, O at 1.63, O at 1.64 Å", "the_host_cells_atoms_by_number_of_bonds_in_r2scan": {"O": {"2": 72}, "Si": {"4": 36}}, "structure_before_relaxing_made_from_the_r2scan_host": {"lattice_angstrom": [[11.41, 0.223, 0.147], [0.223, 12.046, -0.093], [0.147, -0.094, 12.041]], "positions_angstrom": {"O1": [6.45, 6.72, 9.76], "O2": [2.23, 5.91, 9.3], "O3": [4.02, 2.93, 5.45], "O4": [10.4, 8.56, 7.47], "O5": [5.74, 7.65, 3.22], "O6": [7.11, 5.96, 4.76], "O7": [0.32, 7.21, 5.34], "O8": [8.82, 6.35, 10.98], "O9": [1.37, 2.46, 5.57], "O10": [2.19, 7.84, 0.59], "O11": [10.82, 7.59, 9.81], "O12": [8.54, 3.82, 3.38], "O13": [9.56, 9.75, 0.67], "O14": [0.62, 6.13, 2.06], "O15": [2.11, 3.49, 10.1], "O16": [2.99, 0.72, 0.73], "O17": [9.32, 1.79, 11.4], "O18": [7.53, 3.39, 10.34], "O19": [2.1, 5.39, -0.1], "O20": [8.38, 8.29, 9.2], "O21": [4.98, 0.57, 4.84], "O22": [0.73, 9.84, 1.33], "O23": [10.17, 10.09, 9.67], "O24": [11.16, 5.97, 7.54], "O25": [3.62, 11.52, 2.97], "O26": [10.0, 3.88, 6.52], "O27": [7.49, 8.54, 4.92], "O28": [10.43, 8.42, 2.69], "O29": [8.2, 3.86, 0.78], "O30": [3.13, 5.92, 2.19], "O31": [2.86, -0.24, 10.22], "O32": [2.95, 11.1, 7.57], "O33": [11.42, 5.29, 10.76], "O34": [10.65, 7.32, 0.34], "O35": [8.27, 2.16, 5.46], "O36": [7.47, 8.48, 11.68], "O37": [3.11, 10.21, 0.08], "O38": [9.35, 5.94, 2.15], "O39": [6.85, 1.59, 12.06], "O40": [8.44, 2.44, 8.03], "O41": [0.8, 11.22, 8.96], "O42": [5.89, 10.27, 3.75], "O43": [2.76, 7.3, 4.4], "O44": [5.35, 11.64, 11.32], "O45": [9.19, 6.81, 5.99], "O46": [11.1, 11.71, 11.49], "O47": [2.26, 4.69, 4.49], "O48": [6.73, 4.58, 8.16], "O49": [2.59, 4.38, 7.09], "O50": [1.54, 11.88, 5.49], "O51": [7.61, 9.15, 2.22], "O52": [5.39, 0.44, 1.81], "O53": [3.8, 2.08, 2.99], "O54": [6.28, 2.6, 3.87], "O55": [11.81, 1.99, 10.95], "O56": [10.29, 11.2, 2.79], "O57": [11.46, 3.49, 8.66], "O58": [3.84, 10.42, 5.31], "O59": [6.74, 5.4, 2.25], "O60": [1.11, 9.35, 10.81], "O61": [11.14, 1.33, 4.03], "O62": [2.44, 7.03, 6.97], "O63": [10.72, 1.42, 1.46], "O64": [1.68, 9.3, 5.96], "O65": [4.7, 5.42, 4.09], "O66": [1.8, 1.4, 8.53], "O67": [9.22, 4.8, 8.84], "O68": [4.54, 5.96, 8.07], "O69": [8.6, 1.27, 3.06], "O70": [7.46, 11.13, 0.4], "O71": [6.77, 7.05, 7.12], "O72": [10.57, 1.37, 6.57], "Si73": [7.89, 2.45, 3.93], "Si74": [8.23, 4.77, 2.11], "Si75": [3.82, 0.72, 2.11], "Si76": [6.12, 0.23, 0.39], "Si77": [1.97, 6.35, 1.17], "Si78": [8.0, 2.65, 11.69], "Si79": [2.95, 5.78, 7.85], "Si80": [3.76, 11.54, 11.54], "Si81": [0.41, 1.15, 5.37], "Si82": [2.25, 11.88, 8.77], "Si83": [1.83, 7.72, 5.65], "Si84": [2.46, 10.69, 6.08], "Si85": [10.61, 7.2, 6.61], "Si86": [1.05, 2.46, 9.49], "Si87": [10.56, 6.99, 1.92], "Si88": [4.66, 11.19, 4.19], "Si89": [10.52, 4.55, 7.9], "Si90": [2.54, 3.59, 5.66], "Si91": [7.95, 9.63, 0.71], "Si92": [9.93, 8.66, 9.0], "Si93": [10.43, 6.55, 10.97], "Si94": [10.15, 0.79, 2.86], "Si95": [11.5, 10.68, 10.33], "Si96": [10.6, 9.87, 1.92], "Si97": [6.05, 6.09, 3.54], "Si98": [10.74, 1.23, 11.89], "Si99": [1.75, 9.32, 0.18], "Si100": [3.17, 5.84, 3.8], "Si101": [6.7, 8.92, 3.54], "Si102": [7.73, 7.46, 10.43], "Si103": [1.66, 4.98, 10.49], "Si104": [4.8, 2.09, 4.31], "Si105": [9.32, 2.41, 6.65], "Si106": [7.63, 7.13, 5.74], "Si107": [6.13, 6.09, 8.27], "Mn108": [7.95, 3.77, 8.85]}}, "gap_in_hse06_ev": 7.47, "gap_in_r2scan_ev": 6.37, "levels": [{"charges": "+1/0", "above_valence_edge_in_hse06_ev": 1.25, "below_conduction_edge_in_hse06_ev": 6.22, "above_valence_edge_in_r2scan_ev": 0.97}, {"charges": "0/−1", "above_valence_edge_in_hse06_ev": 3.31, "below_conduction_edge_in_hse06_ev": 4.16, "above_valence_edge_in_r2scan_ev": 3.01}, {"charges": "−1/−2", "above_valence_edge_in_hse06_ev": 5.4, "below_conduction_edge_in_hse06_ev": 2.07, "above_valence_edge_in_r2scan_ev": 4.88}], "vertical_levels": [{"from_charge": "+1", "to_charge": "0", "above_valence_edge_in_hse06_ev": 2.76, "below_conduction_edge_in_hse06_ev": 4.71}, {"from_charge": "0", "to_charge": "+1", "above_valence_edge_in_hse06_ev": -0.08, "below_conduction_edge_in_hse06_ev": 7.56, "notes_on_hse06": ["Here it lies within the valence band."]}, {"from_charge": "0", "to_charge": "−1", "above_valence_edge_in_hse06_ev": 4.92, "below_conduction_edge_in_hse06_ev": 2.55}, {"from_charge": "−1", "to_charge": "0", "above_valence_edge_in_hse06_ev": 1.9, "below_conduction_edge_in_hse06_ev": 5.58}, {"from_charge": "−1", "to_charge": "−2", "above_valence_edge_in_hse06_ev": 7.73, "below_conduction_edge_in_hse06_ev": -0.26, "notes_on_hse06": ["Here it lies within the conduction band."]}, {"from_charge": "−2", "to_charge": "−1", "above_valence_edge_in_hse06_ev": 3.65, "below_conduction_edge_in_hse06_ev": 3.82}], "u_by_charge_in_hse06_ev": {"0": 2.06, "−1": 2.09}, "states_in_hse06": [{"charge": "+1", "unpaired_electrons": 2, "carriers": "on or beside the defect", "lowest_of_the_charges_tried_at_fermi_levels": "below 1.25 eV", "formation_energy_in_r2scan_ev": 3.82, "correction_included_in_hse06_ev": 0.46, "bonds_of_the_added_Mn": "O at 1.66, O at 1.67, O at 1.68, O at 1.70 Å", "atoms_with_most_spin": [{"atom": "Mn108", "spin": 1.8}], "unpaired_electrons_tried_in_either_method": [0, 2], "starts": {"HSE06": 1, "r²SCAN": 10}, "largest_force_ev_per_angstrom": 0.013, "relaxed_positions_of_atoms_that_moved_over_0.15_angstrom": {"O17": [9.39, 1.95, 11.36], "O18": [7.39, 3.36, 10.42]}}, {"charge": "0", "unpaired_electrons": 3, "carriers": "on or beside the defect", "lowest_of_the_charges_tried_at_fermi_levels": "above 1.25 eV and below 3.31 eV", "formation_energy_in_r2scan_ev": 4.79, "bonds_of_the_added_Mn": "O at 1.73, O at 1.74, O at 1.75, O at 1.80 Å", "atoms_with_most_spin": [{"atom": "Mn108", "spin": 2.75}], "unpaired_electrons_tried_in_either_method": [1, 3], "starts": {"HSE06": 1, "r²SCAN": 12}, "largest_force_ev_per_angstrom": 0.021, "relaxed_positions_of_atoms_that_moved_over_0.15_angstrom": {"O17": [9.38, 2.03, 11.34], "O18": [7.3, 3.47, 10.53], "O39": [6.99, 1.51, 12.15], "O40": [8.59, 2.19, 8.03], "O46": [10.92, 11.76, 11.4], "O48": [6.53, 4.59, 8.27], "O50": [1.66, 11.88, 5.37], "O68": [4.48, 6.09, 8.08], "O72": [10.66, 1.25, 6.47], "Si105": [9.4, 2.25, 6.62], "Mn108": [7.82, 3.58, 8.87]}}, {"charge": "−1", "unpaired_electrons": 4, "carriers": "on or beside the defect", "lowest_of_the_charges_tried_at_fermi_levels": "above 3.31 eV and below 5.40 eV", "formation_energy_in_r2scan_ev": 7.81, "correction_included_in_hse06_ev": 0.36, "bonds_of_the_added_Mn": "O at 1.82, O at 1.84, O at 1.86, O at 1.89 Å", "atoms_with_most_spin": [{"atom": "Mn108", "spin": 3.68}], "other_minima": [{"uncorrected_energy_over_this_in_hse06_ev": 0.18, "unpaired_electrons": 4}], "unpaired_electrons_tried_in_either_method": [0, 2, 4], "starts": {"HSE06": 2, "r²SCAN": 16}, "largest_force_ev_per_angstrom": 0.034, "relaxed_positions_of_atoms_that_moved_over_0.15_angstrom": {"O1": [6.36, 6.89, 9.8], "O7": [0.27, 7.37, 5.25], "O17": [9.18, 1.66, 11.5], "O18": [7.26, 3.21, 10.5], "O24": [11.21, 5.95, 7.32], "O25": [3.55, 11.5, 3.13], "O26": [10.15, 3.73, 6.39], "O39": [6.81, 1.57, 12.44], "O40": [8.83, 2.21, 8.14], "O48": [6.44, 4.7, 8.27], "O50": [1.75, 11.91, 5.44], "O52": [5.3, 0.17, 1.88], "O55": [11.63, 2.05, 10.89], "O58": [3.97, 10.38, 5.44], "O61": [11.35, 1.33, 3.95], "O62": [2.26, 7.05, 6.98], "O67": [9.12, 4.97, 8.47], "O68": [4.44, 6.3, 8.05], "O69": [8.74, 1.26, 3.14], "O72": [10.72, 1.24, 6.46], "Si78": [7.89, 2.6, 11.8], "Si81": [0.57, 1.15, 5.31], "Si89": [10.47, 4.57, 7.74], "Si105": [9.48, 2.27, 6.69], "Si107": [6.03, 6.23, 8.31]}}, {"charge": "−2", "unpaired_electrons": 5, "carriers": "on or beside the defect", "lowest_of_the_charges_tried_at_fermi_levels": "above 5.40 eV", "formation_energy_in_r2scan_ev": 12.69, "correction_included_in_hse06_ev": 1.51, "bonds_of_the_added_Mn": "O at 1.94, O at 1.95, O at 2.04, O at 2.35 Å", "atoms_with_most_spin": [{"atom": "Mn108", "spin": 4.64}], "unpaired_electrons_tried_in_either_method": [1, 3, 5], "starts": {"HSE06": 1, "r²SCAN": 22}, "largest_force_ev_per_angstrom": 0.045, "relaxed_positions_of_atoms_that_moved_over_0.15_angstrom": {"O1": [6.15, 7.14, 9.65], "O6": [7.01, 6.06, 4.87], "O8": [8.43, 6.37, 10.86], "O11": [10.66, 7.41, 9.84], "O12": [8.55, 3.78, 3.71], "O14": [0.59, 6.07, 1.79], "O18": [7.2, 3.55, 10.85], "O19": [2.35, 5.42, -0.18], "O24": [11.13, 5.89, 7.42], "O26": [9.71, 3.83, 6.94], "O28": [10.5, 8.33, 2.48], "O29": [8.41, 3.75, 1.11], "O33": [11.55, 5.24, 10.89], "O34": [10.14, 6.88, 0.22], "O35": [8.27, 2.02, 5.68], "O36": [7.36, 8.63, 11.61], "O38": [9.42, 5.87, 2.5], "O39": [6.88, 1.61, 12.52], "O40": [8.6, 1.93, 8.31], "O45": [9.07, 6.88, 6.08], "O48": [6.82, 5.06, 8.02], "O52": [5.32, 0.17, 1.9], "O54": [6.33, 2.46, 3.99], "O57": [11.64, 3.5, 8.62], "O59": [6.8, 5.31, 2.41], "O62": [2.22, 7.07, 6.98], "O67": [9.64, 4.98, 9.4], "O68": [4.44, 6.19, 7.9], "O69": [8.66, 1.23, 3.22], "O71": [6.59, 7.49, 7.04], "Si73": [7.95, 2.36, 4.16], "Si74": [8.31, 4.69, 2.4], "Si78": [7.93, 2.73, 11.95], "Si87": [10.48, 6.84, 1.76], "Si89": [10.52, 4.56, 8.12], "Si93": [10.1, 6.13, 10.7], "Si102": [7.54, 7.59, 10.35], "Si105": [9.28, 2.23, 6.94], "Si106": [7.55, 7.28, 5.77], "Si107": [6.03, 6.4, 8.17], "Mn108": [7.75, 3.66, 9.0]}}], "notes_on_the_results": {"warnings": ["HSE06 often shares a hole between two O in silica, as at five of our six sites of Al there, where spin resonance finds it on one."]}}